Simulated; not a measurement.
{"formula": "CsTlSiSe2S", "space_group": "C2/m", "property": "spin–orbit splittings at the band edges", "method": {"name": "r²SCAN with spin–orbit coupling", "program": "dft", "known_error": "In our tests on 11 semiconductors with no atom heavier than tellurium, r²SCAN's split-off energies were typically 5% under the measured ones (in Carrier and Wei, arXiv:cond-mat/0403409), while its gaps are usually too narrow, and its spin splittings have had only one test against measurement (Sakano et al., arXiv:1205.3005)."}, "notes": ["The bands, and so the gap, were made self-consistent with spin–orbit coupling, with no atom moved.", "The crystal has an inversion, which with time reversal keeps every level twofold, so no band's spins are split.", "Coordinates of k are in the reciprocal axes of the conventional cell.", "The remaining notes are on the crystal's structure and ground state.", "The gap in r²SCAN+rVV10 is typically 20 to 30% too narrow, by our tests."], "structure": {"cell": {"a": 13.774, "b": 7.013, "c": 10.093, "beta": 128.64}, "sites": [["Cs", "4i", 0.2188, 0, 0.8364], ["Tl", "4i", 0.4004, 0, 0.6214], ["Si", "4i", 0.1123, 0, 0.1808], ["Se", "4i", 0.1115, 0, 0.4007], ["Se", "4i", 0.3045, 0, 0.2601], ["S", "4g", 0, 0.2297, 0]], "relaxed_in": "r²SCAN+rVV10", "starting_structure": "a calculated one from the Open Quantum Materials Database"}, "values": {"r²SCAN_gap_without_the_coupling_eV": 2.67, "r²SCAN_gap_with_the_coupling_eV": 2.59, "valence_top_at": "zone-boundary point k = (0.5, 0.5, 0)", "conduction_bottom_at": "near k = (0, 0.67, 0)", "valence_spin_splitting_meV": 0, "valence_spin_splitting_coefficient_α_eV_Å": 0, "conduction_spin_splitting_meV": 0, "conduction_spin_splitting_coefficient_α_eV_Å": 0}, "ground_state": {"method": "r²SCAN+rVV10", "program": "dft", "energy_above_hull_meV_per_atom": 0, "magnetic_order": "none"}, "notes_on_the_results": {"notes": ["Without the coupling, neither edge is a threefold level that lies clear of the other bands, so no split-off energy is given."]}, "run_times": {"this_property": ["r²SCAN single point, 2 runs (12 atoms): 14 s (36 k-points) and 35 s (108 k-points) on 4 vCPUs (Intel Xeon).", "r²SCAN single point with band energies, 2 runs (12 atoms, 36 k-points): 14 s (bands at 63 k-points) and 15 s (bands at 59 k-points) on 16 vCPUs (Intel Xeon).", "r²SCAN+SOC single point with band energies (12 atoms, 36 k-points, with a search for the band edges over many further k-points): 13 s on 16 vCPUs (Intel Xeon).", "Together these used 14 vCPU-minutes."]}}